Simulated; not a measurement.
{"formula": "YbCrF6", "space_group": "R-3", "property": "band gap", "method": {"name": "HSE06, without phonons or spin–orbit coupling", "program": "dft", "known_error": "In our tests on 44 magnetic insulators of 3d metals, HSE06 missed the measured gap, mostly an edge of absorption, by 0.7 eV on average, and was usually too wide."}, "notes": ["The least direct gap is taken within one spin.", "Excitations within a partly filled d shell can absorb light far below this gap.", "HSE06 with spin–orbit coupling isn't set up here for magnets.", "Spin–orbit coupling, which is left out, splits a partly filled f shell, and may change this gap markedly.", "Coordinates of k are in the reciprocal axes of the conventional cell.", "The remaining notes are on the crystal's structure and ground state.", "r²SCAN binds trivalent Yb too weakly, by about 0.6 eV for each Yb atom beyond its usual error, and divalent YbCl₂ by 0.4, in our tests against measurement. It also puts Yb's filled 4f levels too high, which narrows the gap of a compound of divalent Yb or closes it.", "r²SCAN+U can choose the wrong magnetic order, or give one to a crystal that really has none."], "caution": "The crystal's structure or ground state is in some doubt; see the notes after the results.", "structure": {"cell": {"a": 5.333, "c": 14.152}, "sites": [["Yb", "3a", 0, 0, 0], ["Cr", "3b", 0, 0, 0.5], ["F", "18f", 0.0222, 0.4011, 0.2451]], "relaxed_in": "r²SCAN+U (U = 1 eV on Cr)", "starting_structure": "a guess, made by putting other elements into another crystal's structure, and relaxing or resizing it with learned potentials"}, "values": {"band_gap_eV": 4.66, "gap_type": "indirect", "valence_top_at": "zone-boundary point k = (0, 0.5, 1)", "conduction_bottom_at": "zone-boundary point k = (0.5, 0, 0.5)", "least_direct_gap_eV": 4.69, "least_direct_gap_at": "zone-boundary point k = (0, 0, 1.5)", "band_gap_with_spin_orbit_eV": null, "sizes_of_the_largest_moments_within_atomic_spheres_μB": {"Cr": 2.43, "Yb": 0.99}}, "ground_state": {"method": "r²SCAN+U", "program": "dft", "energy_above_hull_meV_per_atom": 26, "band_gap_eV": 0.78, "magnetic_order": "ferrimagnetic", "kind_of_order_is_decided_in_this_method": false}, "notes_on_the_results": {"notes": ["Both edges belong to the majority spin.", "The remaining notes are on the crystal's structure and ground state.", "The magnetic order is undecided, since the runs disagree on how the lowest states rank.", "In its magnetic order, a distortion strains the crystal by up to 1.1% and shifts atoms by up to 0.02 Å, which is averaged out in the structure that is given."]}, "run_times": {"this_property": ["HSE06 single point with band energies (8 atoms, 4×4×4 k-mesh, bands at 6 k-points, spin-polarised): 2.9 min on 16 vCPUs (AMD EPYC)."]}}